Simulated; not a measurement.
{"formula": "AgOF", "space_group": "P-1", "property": "a calculation that gave no result", "of": {"calculation": "the phonons' Boltzmann equation", "settings": {"functional": "r2SCAN", "temperature": 300, "grain": 100}}, "method": {"name": "the phonons' Boltzmann equation, for the crystal as relaxed in r²SCAN", "program": "dft"}, "notes": ["The remaining notes are on the crystal's structure and ground state.", "Where the moments lie on non-metals, the gap in r²SCAN can be far narrower than a hybrid functional's.", "r²SCAN can choose the wrong magnetic order, or give one to a crystal that really has none."], "caution": "Some of these results are doubtful; see the notes after them.", "structure": {"cell": {"a": 3.231, "b": 3.597, "c": 7.81, "alpha": 96.24, "beta": 95.24, "gamma": 88.15}, "sites": [["Ag", "2i", 0.1942, 0.21, 0.3349], ["O", "2i", -0.0603, 0.1385, 0.0457], ["F", "2i", 0.3087, 0.2876, 0.6453]], "relaxed_in": "r²SCAN", "starting_structure": "a calculated one from the Alexandria database"}, "ground_state": {"method": "r²SCAN", "program": "dft", "energy_above_hull_meV_per_atom": 48, "magnetic_order": "antiferromagnetic"}, "notes_on_the_results": {"notes": ["The conductivity isn't settled, since the fitted force constants miss the harmonic forces by 6.1%, where the limit is 5%. That is a failure of the fit, which in a magnet or a metal can come of the electrons changing their state as the atoms move.", "The remaining notes are on the crystal's structure and ground state.", "The crystal's relaxation moved far from the starting structure."]}, "run_times": {"this_calculation": ["Drawing of randomly displaced supercells: 2 s on 4 vCPUs (Intel Xeon).", "r²SCAN single point, 122 runs (spin-polarised): from 10 s (48 atoms, 2×2×2 k-mesh) to 44 s (60 atoms, 12 k-points) on 16 vCPUs (AMD EPYC), summing to 44 min.", "PBEsol single point (12 atoms, 56 k-points, spin-polarised): 9 s on 4 vCPUs (AMD EPYC).", "PBEsol single point, 2 runs (12 atoms, spin-polarised): 10 s (216 k-points) and 14 s (256 k-points) on 16 vCPUs (AMD EPYC).", "PBEsol relaxation, 2 runs (12 atoms, 108 k-points, spin-polarised): 9 s (2 steps) and 13 s (12 steps) on 16 vCPUs (AMD EPYC).", "PBEsol single point with band energies, 3 runs (12 atoms, 216 k-points, spin-polarised): from 10 s (bands at 30 k-points) to 21 s (bands at 342 k-points) on 16 vCPUs (AMD EPYC), summing to 42 s.", "PBEsol DFPT permittivity and Born charges with their ground state (12 atoms, 216 k-points, further k-points of its own for the field's response, spin-polarised): 55 s on 16 vCPUs (AMD EPYC).", "phono3py, harmonic phonons, after a fit of force constants to given forces (6 atoms, 2,023 q-points): 42 s on 16 vCPUs (AMD EPYC).", "Together these used 12 vCPU-hours."]}}